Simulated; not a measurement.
{"material": "amorphous Al₆₂Si₃₈ oxynitride with 50% N", "nominal_atomic_percent": {"Al": 26.36, "N": 28.74, "O": 28.74, "Si": 16.16}, "how_its_cells_were_made": "The learned potential PET-MAD-S 1.6 cooled 6 melts of about 100 atoms (starting temperature 3700 to 4000 K) at 82 to 88 K/ps, with its pressure corrected to DFT's, to 45% of their starting temperature, and then to 300 K in a few ps. VASP, in r²SCAN+rVV10 without spin, then relaxed each glass's atoms and volume at 0 K. Springs kept the hot anions from pairing. So fast a quench leaves more disorder than a real glass has, and the composition may really crystallise or unmix.", "cell": "Number 6 of 6. One cell's values scatter about the glass's.", "atoms_in_the_cell": {"Al": 27, "N": 29, "O": 29, "Si": 16}, "structure": {"method": "A learned potential's quench, last relaxed in r²SCAN+rVV10 by our DFT code.", "cubic_cell_side_angstrom": 10.32, "positions_angstrom": {"Al": [[2.44, 9.24, 6.82], [3.4, 4.02, 1.01], [7.75, 1.13, 4.39], [5.95, 2.67, 1.82], [10.26, 7.93, 8.53], [8.23, 8.64, 3.48], [5.98, 9.87, 0.7], [10.31, 3.18, 6.32], [1.0, 4.42, 3.43], [3.99, 1.02, 10.25], [8.73, 6.12, 2.37], [8.75, 1.03, 1.74], [5.93, 8.57, 5.82], [4.98, 4.11, 6.3], [2.01, 5.55, 6.02], [4.27, 4.81, 3.78], [9.92, 9.0, 5.66], [5.63, 8.69, 8.58], [9.63, 2.0, 9.0], [6.75, 5.96, 7.85], [7.84, 3.45, 6.81], [4.33, 0.29, 4.58], [2.58, 8.37, 9.76], [7.1, 5.95, 4.88], [5.26, 3.39, 8.82], [5.61, 1.21, 6.57], [5.9, 7.4, 2.51]], "N": [[2.62, 2.2, 1.05], [7.5, 2.37, 2.83], [6.38, 9.89, 7.2], [4.39, 3.35, 2.63], [6.78, 7.76, 4.37], [4.01, 8.84, 5.42], [4.97, 8.85, 1.89], [7.84, 5.34, 6.49], [5.07, 5.07, 7.94], [3.43, 0.54, 3.08], [7.9, 7.71, 1.92], [2.42, 8.37, 2.93], [8.21, 5.18, 3.78], [10.07, 6.21, 7.91], [1.05, 1.42, 9.24], [0.24, 6.42, 2.49], [8.68, 2.69, 5.26], [0.39, 4.81, 5.48], [9.97, 3.44, 2.69], [2.25, 4.94, 2.12], [6.15, 2.84, 7.21], [9.37, 3.54, 7.98], [4.08, 1.75, 5.67], [3.3, 4.37, 5.4], [1.63, 2.45, 6.73], [0.09, 4.82, 0.11], [7.71, 5.53, 9.34], [5.88, 3.62, 0.19], [2.66, 9.96, 0.5]], "O": [[8.29, 0.02, 3.15], [9.56, 8.25, 10.09], [1.73, 7.09, 0.23], [3.74, 2.28, 8.88], [1.6, 8.54, 8.29], [8.56, 10.24, 5.64], [9.49, 7.29, 5.54], [8.48, 1.01, 8.17], [5.36, 1.18, 1.09], [5.02, 10.07, 9.51], [1.94, 6.96, 4.79], [3.07, 0.24, 7.72], [9.19, 8.91, 7.49], [2.03, 2.69, 3.92], [8.99, 2.4, 0.33], [4.09, 7.56, 9.08], [6.1, 0.53, 4.85], [2.62, 6.15, 7.49], [6.78, 8.31, 9.88], [6.06, 7.47, 7.26], [3.33, 4.99, 9.86], [10.05, 8.71, 3.77], [8.16, 4.71, 1.31], [0.17, 0.64, 1.46], [5.92, 5.96, 1.42], [4.37, 6.62, 3.63], [5.73, 4.81, 4.87], [7.81, 10.15, 0.69], [1.18, 9.58, 5.78]], "Si": [[6.79, 5.04, 0.39], [9.52, 3.74, 1.11], [2.29, 1.62, 8.07], [3.4, 9.49, 2.06], [1.44, 0.97, 0.54], [8.15, 8.51, 0.43], [0.93, 7.68, 3.38], [3.74, 5.94, 8.62], [8.09, 10.1, 7.25], [2.75, 2.72, 5.47], [9.51, 5.9, 6.31], [8.51, 3.53, 3.68], [9.41, 5.06, 8.96], [3.34, 7.75, 4.23], [1.2, 5.86, 1.11], [3.12, 2.13, 2.7]]}}, "density": {"method": "The volume that VASP's r²SCAN+rVV10 gave after the learned potential's quench.", "known_error": "It was 4% from the measured density (root mean square) in 45 oxide glasses and dense films.", "g_per_cm3": 3.09}, "thermal_conductivity": {"method": "Calculated by the harmonic theory of Allen and Feldman, in r²SCAN+rVV10 without spin, by our plane-wave PAW DFT code. That relaxed the cell's atoms again at its volume, to 0.003 eV/Å, and found its force constants by perturbation theory, at 500 eV and Γ. They were interpolated to 4×4×4 wavevectors, with the long-ranged forces of the Born charges. A mode's diffusivity sums its couplings to the others by the heat flux, and we gave that sum's delta function a Gaussian's standard deviation of 1.6 meV, which is four spacings of the lower half of the modes. The modes have Bose–Einstein statistics, and the structure is frozen at every temperature. Anharmonicity, the long free paths of sound waves, any electrons' heat and a film's interfaces are left out.", "known_error": "It usually reads low, and it failed its check on films. For about 55 bulk oxide glasses at room temperature, it gave a median 0.8 of the measured value, and 0.65 to 1.1 for eight in ten. About a quarter of those were measured as diffusivities, which we multiplied by our own heat capacities. For 19 oxide and nitride films the median was 0.8 too, but that range was 0.5 to 1.6, and it predicted the changes between one laboratory's films no better than assuming none. In–Zn and In–Ga–Zn oxides read 0.45 to 0.75, and no oxide of Hf or Zr could be checked. Other temperatures are nearly unchecked, and the cold values can be much lower still, as Si₃N₄'s was at 100 K.", "cautions": ["Some of these results are doubtful; see the notes after them."], "at_300_k_w_per_m_k": 1.39, "along_x_y_and_z_at_300_k_w_per_m_k": [1.32, 1.41, 1.45], "by_temperature_w_per_m_k": {"100 K": 0.514, "150 K": 0.832, "200 K": 1.08, "250 K": 1.26, "300 K": 1.39, "400 K": 1.57, "500 K": 1.67, "600 K": 1.74}, "notes_on_the_results": {"cautions": ["In this cell, halving or doubling the Gaussian changes the value at 100 K by 13%."]}}, "dielectric_response": {"method": "Perturbation theory in r²SCAN+rVV10 by our DFT code, on a shifted 2×2×2 mesh, with the ions' part from the harmonic modes at Γ. One soft mode can dominate that part in a cell.", "known_error": "These weren't themselves checked against measurements. In 356 oxide cells both constants were a median 2% above those of a method in VASP, whose static constant erred by about 25% against measured oxides. That one was 1.6 to 1.8 times too high for five of nine films with much La or Zr, and only 0.4 to 0.6 of the four highest measured constants, those of Nb₂O₅, SrTa₂O₆, LaLuO₃ and a bismuth borate.", "electronic_dielectric_constant": 3.48, "static_dielectric_constant": 9.9, "mean_born_charges_e": {"Al": 2.78, "N": -2.34, "O": -2.0, "Si": 3.15}}, "run_times": ["r²SCAN+rVV10 relaxation, perturbation theory with a field and Allen–Feldman sums in our DFT code (101 atoms): 362 s on 16 vCPUs (AMD EPYC)."]}